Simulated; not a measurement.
{"formula": "MgSbO2Br", "space_group": "P2_1/m", "property": "refractive index and optical absorption", "method": {"name": "r²SCAN+rVV10 by independent particles, moved to HSE06's gap, without excitons, local fields, phonons or spin–orbit coupling", "program": "dft", "known_error": "In our tests on 54 crystals with direct gaps over 1.2 eV, it missed the refractive index measured below the gap by 3% on average, while Abbe numbers were about a quarter too high, and absorption near the edge was often only half the measured."}, "notes": ["If p, d or f levels of Sb form a band edge, spin–orbit coupling mixes them, which can shrink the spread between polarisations.", "The onsets share the error of HSE06's gap. In our tests on 31 oxides and halides of Zn, Cd, Ga, In, Ge, Sn or Sb, HSE06's gap was nearly always narrower than the measured one, by 0.55 eV on average.", "Coordinates of k are in the reciprocal axes of the conventional cell.", "The remaining notes are on the crystal's structure and ground state.", "The gap in r²SCAN+rVV10 is typically 20 to 30% too narrow, by our tests."], "caution": "Some of these results are doubtful; see the notes after them.", "structure": {"cell": {"a": 6.109, "b": 3.935, "c": 7.33, "beta": 98.92}, "sites": [["Mg", "2e", 0.1154, 0.25, 0.3901], ["Sb", "2e", 0.1834, 0.25, 0.896], ["O", "2e", 0.0009, 0.25, 0.6406], ["O", "2e", 0.9694, 0.25, 0.1043], ["Br", "2e", 0.5141, 0.25, 0.3081]], "relaxed_in": "r²SCAN+rVV10", "starting_structure": "a calculated one from the Alexandria database"}, "values": {"refractive_index_at_long_wavelengths": 2.1, "electronic_permittivity": 4.43, "refractive_index_at_589_nm": 2.18, "refractive_index_at_589_nm_by_polarisation": {"at 29° from a": 2.09, "along b": 2.17, "at 20° from c": 2.26}, "birefringence_at_long_wavelengths": 0.142, "birefringence_at_589_nm": 0.169, "abbe_number": 21, "onset_of_direct_absorption_at_1_per_μm_eV": 4.13, "onset_above_band_gap_eV": 0.38, "onset_of_direct_absorption_at_10_per_μm_eV": 4.4, "direct_absorption_at_589_nm_per_μm": 0, "efficiency_of_an_ideal_solar_cell_0.5_μm_thick_by_direct_absorption_percent": 0.0}, "ground_state": {"method": "r²SCAN+rVV10", "program": "dft", "energy_above_hull_meV_per_atom": 34, "magnetic_order": "none"}, "notes_on_the_results": {"notes": ["Every transition is moved up by 0.56 eV, which makes the least direct gap 4.12 eV, as in HSE06. The band gap in HSE06 is 3.75 eV, and without phonons nothing is absorbed between the two.", "The transition across r²SCAN+rVV10's least direct gap, at the zone-boundary point k = (0, 0, 0.5), is allowed: its Kane energy 2|p|²/m is 2.86 eV, as a mean over polarisations.", "Some polarisation reaches 1 per μm at 4.12 eV, and at 4.33 eV all of them do, a spread of 0.21 eV. The first polarisation lies perpendicular to the ab plane and the last nearly perpendicular to the bc plane, 74° apart.", "Up to 11 eV, the mean ε₂, smoothed by 0.1 eV, has a peak of 7.2 at 6.8 eV.", "Spin–orbit coupling, which is left out, narrows the least direct gap by 0.06 eV, and may move the onsets by as much."]}, "run_times": {"this_property": ["HSE06 single point with band energies (10 atoms, 45 k-points, bands at 9 k-points): 21 s on 16 vCPUs (Intel Xeon).", "r²SCAN+rVV10 single point with independent-particle optics (10 atoms, 96 k-points, 48-point k-mesh for the optics, 80 bands, k·p interpolation between the k-points): 39 s on 4 vCPUs (Intel Xeon).", "r²SCAN+rVV10 single point with independent-particle optics (10 atoms, 96 k-points, 1 k-point for the optics, 20 empty bands): 21 s on 4 vCPUs (Intel Xeon).", "Together these used 9.6 vCPU-minutes."]}}